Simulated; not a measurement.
{"formula": "Cu2OsCl6", "space_group": "R-3", "property": "one free layer's structure and bands, and the energy to peel it off the crystal", "method": {"name": "r²SCAN+rVV10, with HSE06 for the gap that is marked so", "program": "dft", "known_error": "Layers with moments or a Hubbard U are all but untested against measurement, and in our tests of r²SCAN+rVV10 on others its exfoliation energies lay within the wide scatter of measurements for three crystals and 35% under the one measurement for a fourth, the gaps of 11 monolayers were on average a fifth narrower than tunnelling spectra give on a substrate (which itself narrows them), and the ionisation energies of three dichalcogenides were within 0.15 eV of the usual values on a substrate, so that with the narrow gaps their affinities came out 0.4 to 0.6 eV too large, while wide-gap BN's ionisation energy was 1.5 eV too small. Those tests were all without HSE06."}, "notes": ["The gap is called direct or indirect in the zone of the layer's magnetic cell.", "Here k is in the reciprocal vectors of the layer's cell.", "The layer's other figures leave out spin–orbit coupling.", "The free layer keeps the order of spins that it has within the crystal, and no other was tried.", "Without a Hubbard U, r²SCAN can turn an insulating oxide or halide with moments into a metal, so the real layer may have a much wider gap.", "The crystal's spins or orbitals distort it. The bulk structure given here averages that out, but the layer keeps it, and its strain and contacts are counted from the distorted crystal.", "The layer was relaxed with about 14 Å of vacuum between its images, keeping its symmetry, and wasn't tested for distortions or unstable vibrations. Its cell is converged to about 0.3% by its stress, with any steps made between relaxations in fixed cells.", "The space group and the ground state are the bulk crystal's, as are the sizes of the errors in the later notes, though their warnings about the method hold for the layer too.", "The remaining notes are on the crystal's structure and ground state.", "r²SCAN binds monovalent Cu in halides too weakly against divalent Cu and the metal, by 0.3 to 0.5 eV for each Cu atom in our tests against measurement. So it makes the real CuCl, CuBr and CuI unstable, and halides with less Cu too stable.", "Without a U, r²SCAN+rVV10 can turn an insulating oxide or halide with moments into a metal.", "The magnetic orders were compared without spin–orbit coupling, which is strong on Os, and can change which is lowest.", "r²SCAN+rVV10 can give a metal moments that are too large, or that the real one lacks, and can choose the wrong order."], "caution": "Some of these results are doubtful; see the notes after them.", "structure": {"free_layer": {"layer_group_in_its_standard_setting": "p-1", "cell": {"a": 6.23, "b": 10.621, "gamma": 90.58}, "columns": ["element", "x", "y", "height_Å", "moment_within_its_sphere_μB"], "atoms": [["Cu", 0.2565, 0.4158, -1.145, -0.01], ["Cu", 0.7565, 0.9158, -1.145, 0.01], ["Cu", 0.2435, 0.0842, 1.145, -0.01], ["Cu", 0.7435, 0.5842, 1.145, 0.01], ["Os", 0.25, 0.75, 0.0, 0.96], ["Os", 0.75, 0.25, 0.0, -0.96], ["Cl", 0.1076, 0.9071, -1.389, 0.03], ["Cl", 0.6076, 0.4071, -1.389, -0.03], ["Cl", 0.0877, 0.5978, -1.365, 0.04], ["Cl", 0.5877, 0.0978, -1.365, -0.04], ["Cl", 0.057, 0.2429, -1.361, -0.03], ["Cl", 0.557, 0.7429, -1.361, 0.03], ["Cl", 0.443, 0.2571, 1.361, -0.03], ["Cl", 0.943, 0.7571, 1.361, 0.03], ["Cl", 0.4123, 0.9022, 1.365, 0.04], ["Cl", 0.9123, 0.4022, 1.365, -0.04], ["Cl", 0.3924, 0.5929, 1.389, 0.03], ["Cl", 0.8924, 0.0929, 1.389, -0.03]], "relaxed_in": "r²SCAN+rVV10"}, "bulk_crystal": {"cell": {"a": 6.15, "c": 17.067}, "sites": [["Cu", "6c", 0, 0, 0.255], ["Os", "3a", 0, 0, 0], ["Cl", "18f", -0.0192, 0.2993, 0.9197]], "relaxed_in": "r²SCAN+rVV10", "starting_structure": "a calculated one, made by putting other elements into a structure from the Materials Project or the Crystallography Open Database and relaxing it with the learned potential PET-OMat"}}, "values": {"exfoliation_energy_meV_per_Å2": 19.4, "exfoliation_energy_meV_per_atom": 71, "layer_band_gap_eV": 0.22, "layer_gap_is_direct": null, "layer_least_direct_gap_eV": 0.27, "layer_least_direct_gap_at": "a point near k = (0.21, 0.21)", "layer_band_gap_hse06_eV": 1.26, "layer_band_gap_with_spin_orbit_eV": 0.21, "layer_ionisation_energy_eV": 5.86, "layer_electron_affinity_eV": 5.63, "layer_magnetic_order": "antiferromagnetic", "layer_thickness_between_outermost_nuclei_Å": 2.78, "layer_strain_when_freed_percent": {"least": 0.0, "greatest": 1.0}, "layer_spacing_in_the_crystal_Å": 5.69, "shortest_contact_between_layers_Å": 3.52}, "ground_state": {"method": "r²SCAN+rVV10", "program": "dft", "energy_above_hull_meV_per_atom": 49, "magnetic_order": "antiferromagnetic"}, "notes_on_the_results": {"notes": ["The layer's gap comes out indirect, with its valence top at a point near k = (0.25, 0.4) and its conduction bottom at Γ, but by under 0.1 eV, too little for the method to settle.", "In HSE06, by the DFT code, at the same positions and without spin–orbit coupling, the layer's gap is 1.26 eV. The crystal's gap in HSE06 is 1.05 eV.", "In the DFT code's r²SCAN+rVV10, the layer's gap is 0.21 eV with spin–orbit coupling and 0.22 eV without. The gaps alone don't show whether it has inverted the bands. The run with the coupling was started with the spins along the layer's normal.", "The cell given is the layer's magnetic one, with 2 times the area of its chemical cell.", "The shortest contact between the crystal's layers is Cu–Cl, which may be partly a chemical bond, unlike those in the van der Waals crystals of our tests.", "The remaining notes are on the crystal's structure and ground state.", "In its magnetic order, a distortion strains the crystal by up to 0.6% and shifts atoms by up to 0.02 Å, which is averaged out in the structure that is given."]}, "run_times": {"this_property": ["r²SCAN+rVV10 single point, 8 runs (18 atoms, spin-polarised): from 28 s (15 k-points, cell with vacuum) to 4.8 min (648 k-points) on 16 vCPUs, summing to 16 min.", "r²SCAN+rVV10 relaxation in a fixed cell, 5 runs (18 atoms, 54 k-points, spin-polarised, cell with vacuum): from 26 s (4 steps) to 2.1 min (5 steps) on 16 vCPUs, summing to 4.6 min.", "r²SCAN+rVV10 single point with band energies, 5 runs (18 atoms, spin-polarised, cell with vacuum): from 31 s to 3.0 min (both of those: 15 k-points, bands at 77 k-points) on 16 vCPUs, summing to 5.8 min.", "HSE06 single point with band energies, 2 runs (18 atoms, spin-polarised): 98 s (6 k-points, bands at 3 k-points, cell with vacuum) and 2.8 min (60 k-points, bands at 5 k-points) on 32 vCPUs (Intel Xeon).", "r²SCAN+rVV10+SOC single point with band energies, 2 runs (18 atoms, 12 k-points, cell with vacuum): 42 s (bands at 17 k-points) and 66 s (with a search for the band edges over many further k-points) on 16 vCPUs.", "Together these used 10 vCPU-hours."]}}